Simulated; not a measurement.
{"title": "GaCl(g) → GaCl*, on AlAs(001)-c(4×4)β", "sort": "adsorption of a growth species", "process": "epitaxy on AlAs from the vapour, or its doping, pretreatment or contamination", "equation": "GaCl(g) → GaCl*", "surface": "AlAs(001)-c(4×4)β: blocks of three As dimers on a whole layer of As. It is clean. In the equation, * marks a group on the surface.", "molecules": ["gallium monochloride"], "series": [{"series": "adsorption of a growth species, as the crystal changes (reaction: GaCl(g) → GaCl*; face: (001)-c(4×4)β; cover: none)", "what_changes": "the crystal", "here": "AlAs"}, {"series": "adsorption of a growth species, as the reaction changes (crystal: AlAs; face: (001)-c(4×4)β; cover: none)", "what_changes": "the reaction", "here": "GaCl(g) → GaCl*"}, {"series": "adsorption of a growth species, as the face changes (reaction: GaCl(g) → GaCl*; crystal: AlAs; cover: none)", "what_changes": "the face", "here": "(001)-c(4×4)β"}], "method": {"slab": "The slab has 8 atomic layers, and was built at the bulk's r²SCAN+rVV10 lattice constants. Its lowest two layers are held, as is the underside's ending of H on three dangling bonds in four. The top's reconstruction and cover were chosen, and weren't tested against others. For this record DFT relaxed all but the 28 held atoms of the slab's 74 (Al₂₄As₃₈H₁₂), in a periodic cell of 11.33 by 11.33 Å at 90° (1.28 nm²) that is 25 Å high. Any DFT that went into making the slab beforehand, as for its lattice constants, was done in our DFT code, another plane-wave PAW code.", "dft": "Plane-wave PAW DFT in VASP 6.6.1, with a cutoff of 500 eV, a 2×2 mesh of k-points shifted from Γ by 0.5 and 0.5 of a step, Gaussian smearing of 0.02 eV and a dipole correction. Each gas is one molecule in a box, at the same cutoff. The PAW datasets are VASP's Al, As_d, Cl_h, Ga_d and H_GW, whose projectors are applied in real space on slabs. Structures were converged on r²SCAN+rVV10's own forces, to 0.03 eV/Å unless a doubt says otherwise, by our optimiser, in which a learned potential only chooses the next point. Each energy is then a single point from a fresh start, with its total moment held at a whole number. Where a closed shell on a slab had orbitals that polarise easily, or a narrow gap, a start with opposed moments was tried too, and a triplet if that won, if the gap was narrow or, in r²SCAN+rVV10, if one atom had filled and empty levels close together. A molecule with a small gap was tried at other total moments. Other methods began from r²SCAN+rVV10's moments, and on a slab kept an open shell's total. The lowest state is given, and that search can miss a lower one. The values in HSE06-D3(BJ), rev-vdW-DF2 and RPBE are such single points on r²SCAN+rVV10's structures, and not those methods' own minima or saddles. RPBE has no dispersion term, so can put a state that dispersion binds, as it does a large adsorbed molecule, far too high. Short launches in RPBE start each run, seed its spins, and print the charges of r²SCAN+rVV10's orbitals, which they then hold still. Their energies and forces, of which VASP can warn, aren't used.", "search": "Where a state's sites or forms were searched, that was done with the potential PET-MAD (PET-MAD-S 1.6, learned from r²SCAN without spin), with D3(BJ) added. DFT relaxed the lowest few, and its lowest is given, passing over any that were seen to have split or swapped atoms. A lower form may exist. Further starts, with the atom inside an opened dimer, were built by rule. The potential also began with the molecule inside the surface's bonds, and from the forms that like molecules took on like faces."}, "known_errors": ["This sort of step hasn't been checked against measurements. Where 17 of our saddles' energies from the gas were set against experiments, mostly for small molecules on silicon and metals, r²SCAN+rVV10 was off by 0.38 eV on average (70% of their mean size), and too low in 16. On the same structures the error was 0.30 eV (55%) in rev-vdW-DF2, 0.28 eV (51%) in RPBE. These checks, and any counts of repeated searches, are from calculations in our DFT code, another code. On our DFT code's structures for 81 cases, VASP's barriers and energies differed from that code's by a mean 0.016 eV in r²SCAN+rVV10 (1.4% of their mean size), by 0.009 eV or less in HSE06-D3(BJ) and RPBE (under 1%), and by 0.031 eV in rev-vdW-DF2 (3%). In the 38 quickest of 64 cases that were repeated whole, r²SCAN+rVV10's values differed by a median 0.013 eV (1%). But three of those searches ended with another path or site, and had values up to fourfold, or 1.5 eV, apart.", "In our DFT code, a finer k-mesh moved barriers and reaction energies by under 0.01 eV on average (under 1%), and by 0.17 eV at most.", "Energies are electronic ones, extrapolated to no smearing, with no zero-point, thermal or entropy terms and no spin–orbit coupling. They hold for this slab and coverage, and the slab's size wasn't varied for this case."], "doubts": ["Some of these results are doubtful; see the notes after them."], "values": [{"quantity": "adsorption energy", "definition": "The energy with the molecule in the lowest place that was found, less that of the surface and the molecule apart, so it's negative where it binds. No path from the gas was calculated. Forms in which its metal takes a lattice atom's site, or its ligand passes to the surface, can lie lower, and were passed over.", "eV": {"r²SCAN+rVV10": -1.33, "HSE06-D3(BJ)": -1.4, "rev-vdW-DF2": -0.91, "RPBE": -0.3}, "agreement": "The slab's 3 methods with dispersion agree on the sign, and span 0.49 eV, or 37% of r²SCAN+rVV10's value. RPBE, without dispersion, has the same sign as r²SCAN+rVV10."}], "notes": ["HSE06-D3(BJ)'s exact exchange is on VASP's coarser grid (PRECFOCK = Fast). "], "states": {"about": "All of these are r²SCAN+rVV10's, unless a key names another method. An atom's number is its place in the cell, and a bonded neighbour is any atom within about 1.3 times the sum of the covalent radii, which at a saddle can be a mere contact. A slab's gap and edges are those of the whole thin slab at its k-points, surface states and underside included, so they aren't the material's own. Those points omit Γ, so they can overstate even the slab's gap, and serve only to compare states. Where a molecule has no bound empty level, its LUMO is a state of its box. The dipole is the whole cell's, and is positive where its positive end is on top. Bader's charges are left out where their basins were doubtful, and on a slab with covalent bonds between like atoms, where their signs can mislead. Hirshfeld's are on another scale, and are usually several times smaller. ", "each": [{"state": "the surface", "formula": "Al₂₄As₃₈H₁₂", "forms_relaxed_by_dft": 1, "gap_eV": {"r²SCAN+rVV10": 1.18, "HSE06-D3(BJ)": 1.64}, "band_edges_from_the_vacuum_eV": {"r²SCAN+rVV10": {"highest_filled": -5.33, "lowest_empty": -4.16}, "HSE06-D3(BJ)": {"highest_filled": -5.56, "lowest_empty": -3.92}}, "dipole_e_Å": -0.37}, {"state": "GaCl in the gas", "formula": "GaCl", "bonded_neighbours_Å": {"Ga1": "Cl2 2.21", "Cl2": "Ga1 2.21"}, "hirshfeld_charges_e": {"Ga1": 0.28, "Cl2": -0.28}, "homo_lumo_gap_eV": {"r²SCAN+rVV10": 4.63, "HSE06-D3(BJ)": 5.14}}, {"state": "GaCl on the surface", "formula": "Al₂₄GaAs₃₈H₁₂Cl", "forms_relaxed_by_dft": 11, "bonded_neighbours_Å": {"Ga75": "Cl76 2.19, As1 2.40, As5 2.40", "Cl76": "Ga75 2.19"}, "hirshfeld_charges_e": {"Ga75": 0.24, "Cl76": -0.2}, "gap_eV": {"r²SCAN+rVV10": 1.13, "HSE06-D3(BJ)": 1.59}, "band_edges_from_the_vacuum_eV": {"r²SCAN+rVV10": {"highest_filled": -5.47, "lowest_empty": -4.34}, "HSE06-D3(BJ)": {"highest_filled": -5.7, "lowest_empty": -4.11}}, "dipole_e_Å": -0.47, "positions_Å": "As1 5.95 0.19 16.85; As5 2.74 -3.03 16.87; Ga75 4.60 -1.67 17.54; Cl76 5.66 -2.74 19.14"}]}, "notes_on_the_results": {"doubts": ["With the molecule on it, the slab's own As1–As5 parted, so the adsorption energy includes that opening."]}, "run_times": ["relaxations with the learned potential PET-MAD and D3(BJ), 2 runs (76 atoms): 59 to 161 s each on 8 vCPUs (Intel Xeon).", "r²SCAN+rVV10 relaxation in VASP, with the learned potential PET-MAD choosing the steps, 12 runs (74 to 76 atoms): 809 to 8,736 s each on 32 vCPUs (AMD EPYC, Intel Xeon).", "r²SCAN+rVV10 single point in VASP, after a rough start in RPBE, 12 runs (74 to 76 atoms): 1,128 to 4,338 s each on 32 vCPUs (AMD EPYC, Intel Xeon).", "rev-vdW-DF2 single point in VASP, after a rough start in RPBE, 2 runs (74 to 76 atoms): 839 to 1,075 s each on 32 vCPUs (AMD EPYC, Intel Xeon).", "RPBE single point in VASP, after a rough start in RPBE, 2 runs (74 to 76 atoms): 475 to 845 s each on 32 vCPUs (AMD EPYC, Intel Xeon).", "HSE06-D3(BJ) single point in VASP, after a rough start in RPBE, 2 runs (74 to 76 atoms): 11,959 to 12,879 s each on 32 vCPUs (AMD EPYC, Intel Xeon).", "r²SCAN+rVV10 relaxation of a molecule in VASP, with the learned potential PET-MAD choosing the steps (2 atoms): 158 s on 8 vCPUs (AMD EPYC).", "r²SCAN+rVV10 single point of a molecule in VASP, after a rough start in RPBE (2 atoms): 181 s on 8 vCPUs (AMD EPYC).", "rev-vdW-DF2 single point of a molecule in VASP, after a rough start in RPBE (2 atoms): 80 s on 8 vCPUs (AMD EPYC).", "RPBE single point of a molecule in VASP, after a rough start in RPBE (2 atoms): 27 s on 8 vCPUs (AMD EPYC).", "HSE06-D3(BJ) single point of a molecule in VASP, after a rough start in RPBE (2 atoms): 45 s on 8 vCPUs (AMD EPYC)."]}